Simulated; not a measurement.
{"formula": "Na3TlY2O6", "space_group": "C2/m", "property": "spin–orbit splittings at the band edges", "method": {"name": "r²SCAN with spin–orbit coupling", "program": "dft", "known_error": "In our tests on 11 semiconductors with no atom heavier than tellurium, r²SCAN's split-off energies were typically 5% under the measured ones (in Carrier and Wei, arXiv:cond-mat/0403409), while its gaps are usually too narrow, and its spin splittings have had only one test against measurement (Sakano et al., arXiv:1205.3005)."}, "notes": ["The bands, and so the gap, were made self-consistent with spin–orbit coupling, with no atom moved.", "The crystal has an inversion, which with time reversal keeps every level twofold, so no band's spins are split.", "Coordinates of k are in the reciprocal axes of the conventional cell.", "The remaining notes are on the crystal's structure and ground state.", "The gap in r²SCAN is typically 20 to 30% too narrow, by our tests."], "structure": {"cell": {"a": 5.854, "b": 10.132, "c": 5.867, "beta": 109.41}, "sites": [["Na", "2a", 0, 0, 0], ["Na", "4g", 0, 0.3383, 0], ["Tl", "2d", 0, 0.5, 0.5], ["Y", "4h", 0, 0.1669, 0.5], ["O", "4i", 0.2337, 0, 0.7204], ["O", "8j", 0.2428, 0.3305, 0.7198]], "relaxed_in": "r²SCAN", "starting_structure": "a calculated one from the Alexandria database"}, "values": {"r²SCAN_gap_without_the_coupling_eV": 2.5, "r²SCAN_gap_with_the_coupling_eV": 2.5, "valence_top_at": "zone-boundary point k = (0, 1, 0)", "conduction_bottom_at": "Γ", "valence_spin_splitting_meV": 0, "valence_spin_splitting_coefficient_α_eV_Å": 0, "conduction_spin_splitting_meV": 0, "conduction_spin_splitting_coefficient_α_eV_Å": 0}, "ground_state": {"method": "r²SCAN", "program": "dft", "energy_above_hull_meV_per_atom": 26, "magnetic_order": "none"}, "notes_on_the_results": {"notes": ["Without the coupling, neither edge is a threefold level that lies clear of the other bands, so no split-off energy is given."]}, "run_times": {"this_property": ["r²SCAN+SOC single point with band energies (12 atoms, 63 k-points, with a search for the band edges over many further k-points): 47 s on 16 vCPUs (Intel Xeon)."]}}